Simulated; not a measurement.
{"formula": "Nb5VRu4", "space_group": "C2/m", "property": "orbital make-up of the electronic states", "method": {"name": "r²SCAN, with Löwdin's projections of the states", "program": "our DFT code", "known_error": "In our tests on 61 crystals, our DFT code and VASP agreed within 0.05 eV on a centre and 1 point on a share nine times in ten, but another choice of orbitals often changes a share by 10 to 60% of itself, and typically moves a centre by 0.1 eV, or by 0.3 for an early metal's d and 0.7 for a metal's p."}, "notes": ["Our DFT code projects the states on free atoms' orbitals, made orthogonal by Löwdin's method, and our own script averages over energy, so counts and shares are approximate.", "A shell's centre is the mean energy of the middle 80% of its filled states, over all its element's atoms, and its marks are the means around their 10% and 90% points. Its count includes its share of the bonds, so a formally empty shell has one too.", "Energies are from the Fermi level, and states are counted down to −12 eV, or −17 for Nb 4d and V 3d. A shell may have gaps between its marks, so its centre is a mean and needn't be a level. Weight in a distant band can pull a mark far out, and the centre too.", "Densities of states are of both spins, and are converged to about 5%, except beside narrow peaks and in dips. Those at the Fermi level are averaged over about 0.1 eV, so beside a steep edge they take in its tail.", "The rest of the states lies in shells that aren't named, such as most elements' outer s, or in no orbital, as between the atoms. Most metals' empty p shells aren't projected on, so their neighbours' counts and shares take in part of that weight.", "The remaining notes are on the crystal's structure and ground state.", "r²SCAN can give a metal moments that are too large, or that the real one lacks, and can choose the wrong order."], "structure": {"cell": {"a": 13.417, "b": 4.457, "c": 5.467, "beta": 105.9}, "sites": [["Nb", "2a", 0, 0, 0], ["Nb", "4i", 0.1967, 0, 0.2989], ["Nb", "4i", 0.403, 0, 0.1121], ["V", "2c", 0, 0, 0.5], ["Ru", "4i", 0.2025, 0, 0.7999], ["Ru", "4i", 0.3979, 0, 0.5923]], "relaxed_in": "r²SCAN", "starting_structure": "a calculated one from the Alexandria database"}, "values": {"filled_shells": {"Nb 4d": {"electrons_per_atom": 4.1, "centre_eV": -2.97, "lower_mark_eV": -5.0, "upper_mark_eV": -0.9}, "V 3d": {"electrons_per_atom": 3.7, "centre_eV": -2.07, "lower_mark_eV": -4.2, "upper_mark_eV": -0.3}, "Ru 4d": {"electrons_per_atom": 7.2, "centre_eV": -3.31, "lower_mark_eV": -4.9, "upper_mark_eV": -1.5}}, "states_at_the_fermi_level_per_eV_per_atom": 0.65, "mean_states_per_eV_per_atom_in_ranges_from_the_fermi_level": {"−1.5 to 0 eV": 0.64, "−0.3 to 0 eV": 0.55, "0 to 0.3 eV": 0.77, "0 to 1.5 eV": 1.34}, "shares_at_the_fermi_level_percent": {"Nb 4d": 39, "Ru 4d": 29, "V 3d": 24, "the rest": 8}, "states_at_the_fermi_level_per_eV_per_atom_of_its_element": {"Nb 4d": 0.5, "V 3d": 1.55, "Ru 4d": 0.47}}, "ground_state": {"method": "r²SCAN", "program": "our DFT code", "energy_above_hull_meV_per_atom": 41, "magnetic_order": "antiferromagnetic"}, "notes_on_the_results": {"notes": ["Within 1.5 eV of the Fermi level the density of states, per eV and atom and averaged over about 0.1 eV, is highest (1.78) at +0.65 eV. Within 1.5 eV of the Fermi level it is lowest (0.42) at −0.50 eV."]}, "run_times": {"this_property": ["Our DFT code, r²SCAN single point with density of states (20 atoms, 210 k-points, 1,040-point k-mesh for the density of states, spin-polarised): 7.2 min on 16 vCPUs (AMD EPYC)."]}}